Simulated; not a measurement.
{"formula": "BaInGe", "space_group": "P6_3/mmc", "property": "optical response and colour of a metal", "method": {"name": "r²SCAN", "program": "dft", "known_error": "In our tests on 21 metals, its reflectance near 633 nm missed the measured one by 4 percentage points in the median, but by 19 to 28 in copper, TiN and AuAl₂, and in an earlier test by 38 in VN."}, "notes": ["The spectrum is that of independent particles, without local fields or spin–orbit coupling. The free electrons' damping isn't calculated, but taken as 0.1 eV. The transitions between bands are smeared by 0.1 eV, and their lifetimes, which would smooth peaks and dips, are left out.", "A reflectance is a flat surface's at normal incidence, and the colour is that of its mirror reflection in daylight. They and ε are means over polarisations. The film is free-standing and has that mean ε, and the sunlight is AM1.5G. The sphere is far smaller than the wavelength, and a value for a range is a mean over photon energy. The dip is the lowest clear local minimum from 390 to 750 nm, and its place is only rough.", "The lowest plasmon is taken as the first energy at which ε₁ rises through zero with an ε₂ under 2, or under 5 if that zero is sharp. The strongest peak of energy loss can lie far higher. Over 8 eV ε₁ often grazes zero, so the plasmon can be many eV wide, and another zero could have counted. Its energy hasn't been tested against measurement."], "caution": "The crystal's structure or ground state is in some doubt; see the notes after the results.", "values": {"unscreened_plasma_energy_of_free_electrons_eV": 2.5, "least_unscreened_plasma_energy_over_polarisations_eV": 2.32, "polarisation_of_plasmon_and_onset": "along c", "lowest_plasmon_eV": 10.83, "interband_onset_eV": null, "reflectance_percent": {"450 nm": 44, "550 nm": 43, "633 nm": 40, "650 nm": 39}, "permittivity_at_633_nm": {"ε1": 11, "ε2": 17}, "dip_in_reflectance": {"wavelength_nm": 670, "reflectance_percent": 39}, "interband_ε2": {"0.5 eV": 24, "0.75 eV": 14, "1 eV": 13, "1.25 eV": 12, "1.5 eV": 14, "2 eV": 18, "3 eV": 12, "5 eV": 6.8}, "colour_CIELAB": {"L*": 71, "a*": -2, "b*": -1, "C*": 2}, "sunlight_absorbed_by_an_opaque_piece_percent": 55, "daylight_through_a_10_nm_film_percent": 26, "width_of_hyperbolic_range_eV": 0.0, "absorption_of_a_small_sphere_in_water_um2_per_um3": {"400 to 700 nm": 12, "700 to 1350 nm": 8.3}, "mean_interband_ε2_from_800_to_2500_nm": 14}, "structure": {"cell": {"a": 4.608, "c": 20.589}, "sites": [["Ba", "2a", 0, 0, 0], ["Ba", "2b", 0, 0, 0.25], ["In", "4f", "1/3", "2/3", 0.1396], ["Ge", "4f", "1/3", "2/3", 0.6077]], "relaxed_in": "r²SCAN", "starting_structure": "a calculated one from the Alexandria database"}, "ground_state": {"method": "r²SCAN", "program": "dft", "energy_above_hull_meV_per_atom": 19, "magnetic_order": "none"}, "notes_on_the_results": {"notes": ["The free electrons' plasma energy is 2.50 eV (2.3 across c and 2.8 along c). The plasmon is given for light polarised along c, where the crystal conducts best. That polarisation's ε₁ first rises through zero at 0.34 eV, but with an ε₂ of 37 that is too damped to count as a plasmon. The lowest zero that is sharp, or has little loss, is the plasmon at 10.83 eV.", "Up to 8 eV, the mean ε₂ of the transitions between bands has local peaks of 24 at 0.5 eV and 18 at 2.1 eV. For light polarised along c, the ε₂ of the transitions between bands is already over 1 at 0.3 eV, the lowest energy that is looked at, so no onset is given. A clear window, in which it stays under 1 just above the plasmon, is looked for only where the plasmon lies under 5 eV.", "At 633 nm, by axis, ε is 15 + 24i across c and 3.0 + 3.3i along c. Depending on the polarisation, it reflects 52% across c and 17% along c, a contrast of 35 points.", "Between 0.5 and 5 eV, a small sphere of it in water absorbs with its most prominent peak at 1.68 eV, where its cross-section for each volume is 11 μm² per μm³ and ε is 0.00 + 4.8i for the polarisation that absorbs most. By 5 eV that cross-section has risen further, to 75. The sphere's plasmon needs ε₁ near −3.5 and a small ε₂.", "From 2.51 eV to 5.50 eV, ε₁ is negative for one polarisation and positive for another, and that is the widest of several such stretches. But to count as hyperbolic it has to be larger in size than ε₂ in both, and no such range is 0.05 eV wide. Within that stretch it comes nearest at 3.85 eV, where ε is −4.3 + 11i across c and 3.8 + 9.9i along c.", "The remaining notes are on the crystal's structure and ground state.", "Learned potentials relaxed some other structures of this formula and put them higher, and DFT didn't calculate them, so one may still be lower."]}, "run_times": {"this_property": ["r²SCAN single point with independent-particle optics (12 atoms, 300 k-points, 198 bands, k·p interpolation between the k-points): 2.6 min on 4 vCPUs (AMD EPYC)."]}}